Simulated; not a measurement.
{"formula": "Cs3(B12H12)Br", "space_group": "R-3m", "property": "surface energy and band edges", "of": {"face": "(0 1 -1 2)", "termination": "half a plane of Cs, with 2 H at 0.08 Å beneath it as cut"}, "method": {"name": "r²SCAN on a slab, with HSE06 for the band edges that are marked so", "program": "dft", "known_error": "In our tests on ten faces, ionisation energies were on average 0.4 eV off in HSE06 and 0.8 in r²SCAN, and up to 1.1 and 1.7 too low (MgO), and seven faces' affinities 0.3 and 0.4 eV off on average, and up to 0.9 and 1.2; the surface energy is untested."}, "notes": ["The cut leaves half of one plane on each side, and a face that ends in a whole plane can have very different values.", "The cut breaks 21.1 Cs–H (3.11 to 3.40 Å) and 2.6 Cs–Br (3.62 Å) bonds per nm², besides 2.6 H–Br (3.52 Å) contacts, for the two new faces together.", "The slab is bare and stoichiometric. A learned potential (PET-OMat) chose its cut and starting positions, from which r²SCAN relaxed it, with its middle held. A reconstruction may have been missed.", "The remaining notes are on the crystal's structure and ground state.", "The gap in r²SCAN is typically 20 to 30% too narrow, by our tests."], "caution": "Some of these results are doubtful; see the notes after them.", "values": {"surface_energy_J_per_m2": 0.18, "ionisation_energy_eV": 5.62, "electron_affinity_eV": 0.23, "ionisation_energy_hse06_eV": 6.14, "electron_affinity_hse06_eV": 0.09, "tensile_surface_stress_averaged_over_directions_N_per_m": 0.0, "outer_atoms_move_out_from_slab_middle_A": {"Cs": -0.34}}, "structure": {"cell": {"a": 10.498, "c": 11.839}, "sites": [["Cs", "9d", 0.5, 0, 0.5], ["B", "18h", 0.0564, 0.9436, 0.3866], ["B", "18h", 0.0912, 0.9088, 0.5269], ["H", "18h", 0.0966, 0.9034, 0.3067], ["H", "18h", 0.1559, 0.8441, 0.5469], ["Br", "3a", 0, 0, 0]], "relaxed_in": "r²SCAN", "starting_structure": "a calculated one from the Materials Project", "slab": {"atoms": 140, "thickness_A": 24.8, "surface_cell": {"a": 7.23, "b": 10.5, "gamma": 90.0}}}, "ground_state": {"method": "r²SCAN", "program": "dft", "energy_above_hull_meV_per_atom": 0, "magnetic_order": "none"}, "notes_on_the_results": {"notes": ["Those differ slightly, which adds to the error of any difference between the runs, and can by itself fail a check."]}, "run_times": {"this_property": ["The learned potential PET-OMat, first guess at the structure, which DFT may not use (28 atoms): 9 s on 4 vCPUs (AMD EPYC).", "The learned potential PET-OMat, screening and relaxations of candidate slabs, 4 runs: from 89 s (at most 128 atoms, 1 face) to 5.8 min (at most 128 atoms, 10 faces) on 16 vCPUs, summing to 14 min.", "r²SCAN relaxation in a fixed cell, 8 runs (cell with vacuum): from 29 s (112 atoms, 6 k-points, 5 steps) to 2.9 min (168 atoms, 6 k-points, 5 steps) on 16 vCPUs, summing to 8.8 min.", "r²SCAN single point, 16 runs: from 5 s (56 atoms, 24 k-points) to 84 s (140 atoms, 6 k-points, cell with vacuum) on 16 vCPUs, summing to 12 min.", "r²SCAN single point, 3 runs (28 atoms): from 19 s (30 k-points) to 21 s (36 k-points) on 4 vCPUs (Intel Xeon), summing to 60 s.", "r²SCAN single point with band energies, 4 runs (cell with vacuum): from 77 s (84 atoms, 9 k-points, bands at 17 k-points) to 5.7 min (168 atoms, 6 k-points, bands at 17 k-points) on 16 vCPUs (Intel Xeon), summing to 11 min.", "r²SCAN single point with band energies (28 atoms, 3×3×3 k-mesh, bands at 1 k-point): 10 s on 4 vCPUs (Intel Xeon).", "HSE06 single point with band energies (28 atoms, 3×3×3 k-mesh, bands at 3 k-points): 21 s on 16 vCPUs (Intel Xeon).", "HSE06 single point, 4 runs (cell with vacuum): from 32 s (112 atoms, 2 k-points) to 3.6 min (112 atoms, 4 k-points) on 16 vCPUs, summing to 7.0 min.", "r²SCAN single point, 2 runs (84 atoms, cell with vacuum): 72 s (9 k-points) and 6.8 min (64 k-points) on 16 vCPUs (Intel Xeon).", "Together these used 17 vCPU-hours.", "These runs were for 5 cuts of its faces together."]}}